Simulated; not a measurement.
{"formula": "BaPd(SO4)2", "space_group": "C2/m", "property": "point defect", "of": {"defect": "Ba vacancy"}, "method": {"name": "r²SCAN supercell at one k-point, searched from several starting structures in PBEsol, corrected for its size, and set against HSE06's band edges", "program": "VASP 6.6.1, with our DFT code for the band edges and the permittivity, and pydefect 0.10.1 for the correction", "known_error": "This sort of defect wasn't checked systematically, but donors' levels deeper than 0.1 eV were 0.4 eV from measured ones on average, and anion vacancies' 0.6 eV, and localised holes were up to 0.8 eV too deep; formation energies were 0.5 eV off for Schottky and Frenkel pairs, nearly all in halides, and a like calculation of neutral oxygen vacancies was 0.8 eV off."}, "notes": ["Charges from +2 to −2 were calculated, in a supercell of 48 atoms whose images lie 9.6 Å apart. There, at one mean-value k-point, away from Γ, VASP relaxed 29 defect structures with PBEsol, and then, with r²SCAN, the best at each charge that the defect held. A relaxation stops, often at its first step in the second functional, once it is predicted to gain under 4 meV more in the first or 8 meV in the second, and that gain is counted. One that runs out of steps may have up to 50 meV left. The size correction (after Kumagai and Oba) uses a static permittivity of 4.9 to 8.3 by axis.", "The remaining notes are on the crystal's structure and ground state.", "In our tests on compounds of Rh, Ir, Pd, Pt or Au with oxygen or a halogen, the gap in r²SCAN was typically 30 to 50% narrower than HSE06's, which may itself be too wide."], "caution": "Some of these results are doubtful; see the notes after them.", "structure": {"cell": {"a": 10.408, "b": 5.069, "c": 8.14, "beta": 118.7}, "sites": [["Ba", "2a", 0, 0, 0], ["Pd", "2c", 0, 0, 0.5], ["S", "4i", 0.406, 0, 0.232], ["O", "4i", 0.285, 0, 0.2724], ["O", "4i", 0.3637, 0, 0.0317], ["O", "8j", 0.0027, 0.2606, 0.314]], "relaxed_in": "r²SCAN", "starting_structure": "a calculated one from the Alexandria database"}, "values": {"host_band_gap_eV": 3.33, "stable_charges": [0, -1, -2], "further_charges_may_be_stable": true, "transition_levels": [{"charges": "0/-1", "above_valence_band_eV": null, "below_conduction_band_eV": null}, {"charges": "-1/-2", "above_valence_band_eV": 2.25, "below_conduction_band_eV": 1.08, "kind": "hole localised at the defect"}], "formation_energy_with_fermi_level_at_valence_band_top_eV": {"0": null, "-1": 2.53, "-2": 4.77}, "formation_energy_with_fermi_level_in_mid_gap_eV": 0.86, "growth_for_these_energies": {"favours_the_defect": "most", "chemical_potentials_from_elements_at_0_K_eV": {"Ba": -8.86}, "in_equilibrium_with": ["the phases into which the crystal would decompose, in its place", "O₂ gas at 1000 K and 1 bar", "solid BaSO₄ from the Materials Project", "solid BaS₄O₁₃ from the Materials Project"]}, "opposite_growth": {"chemical_potentials_from_elements_at_0_K_eV": {"Ba": -8.29}, "in_equilibrium_with": ["the phases into which the crystal would decompose, in its place", "elemental Pd", "solid BaSO₄ from the Materials Project", "solid PdSO₄ from OQMD"], "adds_to_formation_energy_eV": 0.56}, "unpaired_electrons": {"-1": 1, "-2": 0}, "capture_of_a_carrier": {"charge_before": -1, "captures": "electron", "zero_phonon_line_eV": 1.08, "relaxation_energy_eV": 0.54, "mean_phonon_energy_meV": 104, "huang_rhys_factor": 5.2, "classical_barrier_to_nonradiative_capture_eV": 0.13, "emission_peak_if_radiative_eV": null, "emission_width_at_300_K_eV": null}}, "ground_state": {"method": "r²SCAN", "program": "our DFT code", "energy_above_hull_meV_per_atom": 25, "magnetic_order": "none"}, "notes_on_the_results": {"notes": ["Aligned by the mean electrostatic potential, HSE06's valence-band top lies 1.08 eV below r²SCAN's, and its conduction-band bottom 0.68 eV above r²SCAN's, whose gap is 1.57 eV with the supercell's settings. Unless it is said below, a deep level stays put while those edges move, so its depth changes by that edge's shift.", "The level (0/−1) isn't given: a further hole may well be held like the one before it, but this method can't show how deeply. At the level (−1/−2) the hole is localised on a single Pd (one with 4 O neighbours). Its energy is taken from the orbital that it empties, in the distorted cell with that orbital filled, since r²SCAN would spread it out, and moves with the valence-band top from r²SCAN to HSE06. It isn't known whether the defect can turn positive.", "At a charge of −2, its 10 nearest O (at first 2.72 to 2.98 Å away) move by up to 0.3 Å outwards and 0.1 Å inwards. At a charge of −1 the defect has the localised hole. 69% of its orbital is on one Pd, with 13% in all on two O nearby. The Pd's 4 bonds to O, of 2.02 Å, shorten by 0.05 Å.", "These energies put the crystal 25 meV per atom above its competing phases of other formulas, which is within the functional's error, so it is taken as level with them, which narrows the chemical potentials' range or fixes them.", "At a charge of −1 the defect can capture an electron from the conduction-band bottom, which frees 1.08 eV. The atoms then move, by 1.9 amu^½ Å in mass-weighted distance, and give 0.54 eV to phonons, so the emission peaks at 0.53 eV. Of that relaxation, 0.23 eV is the correction for the cell's size, mostly for the ions' polarisation beyond it. The motion and its forces are only those within the cell. By the forces that set off that motion, the phonons' mean energy is 104 meV, and so the Huang–Rhys factor is 5.2. That makes the band 0.56 eV wide at half its height in the cold, and 0.57 eV at 300 K. The two states' parabolas cross 0.13 eV up, which is the classical barrier to capture without light. Any error in HSE06's gap passes into these energies. Stiff modes rule the phonons' mean energy, so the Huang–Rhys factor is a lower bound. By these energies so much of what the capture frees goes to phonons that it would hardly give light, so its peak and width are only for information. The electron is taken from its band's edge, though by this method it first traps itself in this crystal, by 0.86 eV, which would lower the zero-phonon line by as much. In our tests in GaN, this method's emission peaks were 0.15 to 0.9 eV too low.", "At a charge of +2 and 0 at least one starting structure didn't settle, or rearranged the whole cell, and is left out. At a charge of 0 or above, the vacancy's holes can bond the anions around it in many ways. So further starting structures brought those anions together, or moved one towards the empty site. The most promising new structures, if any, were also relaxed in r²SCAN, and count where it finds them clearly lower. A still lower one isn't ruled out.", "These further numbers aren't settled. A state at a charge of 0 isn't counted, since this method can't put a further, loosely held hole on the same footing as the trapped first one. If it is counted, then by r²SCAN's own states, at 0, −1 and −2, without the trapped one, (0/−1) lies 0.91 eV above the valence-band top.", "By this method a hole also traps itself in the perfect crystal, by 0.43 eV, so no more than the rest of its depth binds it to the defect.", "These numbers aren't settled, and are only for information. With the Fermi level at the valence-band top, the formation energy came out at 2.28 eV or less at a charge of 0. A bound isn't a run's energy, but that of the next charge with a weakly bound carrier added.", "O₂ is taken as no richer than at 1000 K and 1 bar, and all else is at 0 K. With the Fermi level less than 0.94 eV below the conduction-band bottom its energy is below zero, so it would form until it had pushed the Fermi level back.", "The size correction reaches 2.3 eV, so the energy at a charge of −2 is less sure. In such a compound of Pd, HSE06's gap may be too wide as well as too narrow, and the levels' depths err with it. The edges' error also passes into the formation energies of charged states, and of those with a shallow or localised carrier."]}, "run_times": {"this_property": ["Our DFT code, r²SCAN single point (12 atoms, 60 k-points): 12 s on 4 vCPUs (Intel Xeon).", "Our DFT code, HSE06 single point with band energies (12 atoms, 60 k-points, bands at 2 k-points): 52 s on 16 vCPUs (Intel Xeon).", "Our DFT code, r²SCAN single point with band energies (12 atoms, 100 k-points, bands at 4 k-points): 12 s on 4 vCPUs (Intel Xeon).", "Our DFT code, r²SCAN DFPT Γ-point phonons, permittivity and Born charges with their ground state (12 atoms, 100 k-points, further k-points of its own for the field's response): 56 s on 16 vCPUs (Intel Xeon).", "pydefect, finite-size charge corrections, 28 runs: 2 to 5 s each on 4 vCPUs, summing to 85 s.", "Its runs, timed or not, include those on the perfect crystal, and any on an element, but not those behind its hull of competing phases."]}}